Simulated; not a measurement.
{"formula": "BaSr4Ni", "space_group": "C2/c", "property": "magnetic moments under pressure", "method": {"name": "r²SCAN, from cells of slightly less and more volume with the shape and atoms relaxed, at 0 K", "program": "dft", "known_error": "In our tests of r²SCAN on three strongly magnetic metals, the net moment's fall with pressure was within 12% of the measured one in two of them, but three times too small in YFe₂, and in 29 crystals whose d ln m/d ln V was 1 or more, another meta-GGA found no magnetic order in half, and typically differed by a factor of two in the rest."}, "notes": ["The remaining notes are on the crystal's structure and ground state.", "r²SCAN can give a metal moments that are too large, or that the real one lacks, and can choose the wrong order."], "structure": {"cell": {"a": 19.471, "b": 7.453, "c": 8.307, "beta": 106.62}, "sites": [["Ba", "4e", 0, 0.0851, 0.25], ["Sr", "8f", 0.1066, 0.4113, 0.9493], ["Sr", "8f", 0.2048, 0.072, 0.6624], ["Ni", "4c", 0.25, 0.25, 0]], "relaxed_in": "r²SCAN", "starting_structure": "a calculated one from the Alexandria database"}, "values": {"log_moment_slope_with_log_volume": -0.76, "hydrostatic_bulk_modulus_GPa": 12.2}, "ground_state": {"method": "r²SCAN", "program": "dft", "energy_above_hull_meV_per_atom": 50, "magnetic_order": "ferromagnetic", "kind_of_order_is_decided_in_this_method": false}, "notes_on_the_results": {"notes": ["With 2% less and more volume (steps of 0.02 in ln V), and the shape and atoms relaxed, in the same magnetic order, the pressure changes by +0.25 and −0.23 GPa, which is a bulk modulus of 12.2 GPa. Each 1% of volume changes a by 0.49%, b by 0.37% and c by 0.18%, and the angles too.", "The integral of the spin density's size, which is 0.41 μB per atom, changes by +1.43% when squeezed and by −1.62% when stretched, so d ln m/d ln V is −0.76. The net moment changes by +0.029 and −0.033 μB per formula unit."]}, "run_times": {"this_property": ["r²SCAN relaxation in a fixed cell, 9 runs (12 atoms, 200 k-points, spin-polarised): from 1.7 min (3 steps) to 2.9 min (2 steps) on 16 vCPUs (AMD EPYC), summing to 21 min."]}}